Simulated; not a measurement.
{"formula": "Ti3Te3S", "space_group": "P2_1/m", "property": "electric field gradients and quadrupole couplings", "method": {"name": "r²SCAN", "program": "dft", "known_error": "In our tests on 74 crystals, none a known magnet or with a U, 83 quadrupole couplings lay typically 10% from the measured ones, but small ones can be far off, and in four salts with nearly degenerate d orbitals Fe's Mössbauer splittings were mostly 1.6 to 3 times too large."}, "notes": ["The gradients are for atoms at rest. Vzz is the tensor's principal value of largest size. A coupling is the size of eQVzz/h, for the isotope's tabulated quadrupole moment Q (Stone, IAEA, INDC(NDS)-0833, 2021). A site's number counts its element's sites in the structure's order.", "Spin–orbit coupling is left out, which can move the gradients at and beside Te. In our tests it moved some heavy elements' by next to nothing, and Bi's in Bi₂Se₃ by over half.", "At Te1, Te2, Te3 and S, a coarser mesh of k-points may change the gradient by up to a quarter, or by 0.04 × 10²¹ V/m² where it is small.", "The gradients are those of the magnetic state, whose order, uneven filling of the orbitals or slight distortion can give a site a gradient or an asymmetry that the structure's symmetry forbids. Where it makes a site's atoms differ, the largest is given. An NQR line leaves out the hyperfine field of that order, which would split it.", "The remaining notes are on the crystal's structure and ground state.", "Without a U, r²SCAN can turn an insulating sulfide or selenide with moments into a metal, as r²SCAN did GaV₄S₈ in our tests, though most such metals had no gap in HSE06 either.", "r²SCAN can give a metal moments that are too large, or that the real one lacks, and can choose the wrong order."], "caution": "Some of these results are doubtful; see the notes after them.", "structure": {"cell": {"a": 7.746, "b": 3.745, "c": 10.867, "beta": 90.38}, "sites": [["Ti", "2e", 0.0945, 0.25, 0.3884], ["Ti", "2e", 0.1284, 0.25, 0.8348], ["Ti", "2e", 0.6897, 0.25, 0.37], ["Te", "2e", 0.1287, 0.25, 0.1269], ["Te", "2e", 0.6196, 0.25, 0.1261], ["Te", "2e", 0.622, 0.25, 0.6207], ["S", "2e", 0.1124, 0.25, 0.6145]], "relaxed_in": "r²SCAN", "starting_structure": "a calculated one from the Alexandria database"}, "values": {"sites": {"Ti1": {"Vzz_1e21_V_per_m2": -1.18, "asymmetry": 0.28, "Vzz_axis": "at 77° to its shortest bond (to S)", "isotope": "49Ti", "quadrupole_coupling_size_MHz": 7.04, "highest_NQR_line_MHz": 1.5}, "Ti2": {"Vzz_1e21_V_per_m2": 2.96, "asymmetry": 0.63, "Vzz_axis": "along c (towards a neighbouring S)", "isotope": "49Ti", "quadrupole_coupling_size_MHz": 17.7, "highest_NQR_line_MHz": 3.63}, "Ti3": {"Vzz_1e21_V_per_m2": -4.46, "asymmetry": 0.29, "Vzz_axis": "along c (towards a neighbouring Te)", "isotope": "49Ti", "quadrupole_coupling_size_MHz": 26.6, "highest_NQR_line_MHz": 5.66}, "Te1": {"Vzz_1e21_V_per_m2": 13.0, "asymmetry": 0.65}, "Te2": {"Vzz_1e21_V_per_m2": -5.58, "asymmetry": 0.51}, "Te3": {"Vzz_1e21_V_per_m2": -13.0, "asymmetry": 0.55}, "S": {"Vzz_1e21_V_per_m2": 0.74, "asymmetry": 0.7, "isotope": "33S", "quadrupole_coupling_size_MHz": 1.24, "highest_NQR_line_MHz": 0.671}}}, "ground_state": {"method": "r²SCAN", "program": "dft", "energy_above_hull_meV_per_atom": 89, "magnetic_order": "ferrimagnetic", "kind_of_order_is_decided_in_this_method": false}, "notes_on_the_results": {"notes": ["At Ti1, a coarser mesh of k-points changes the gradient by 17%.", "The remaining notes are on the crystal's structure and ground state.", "The magnetic order is undecided, since the lowest states are too close to rank with confidence."]}, "run_times": {"this_property": ["r²SCAN single point with electric field gradients, 2 runs (14 atoms, spin-polarised): 86 s (280 k-points) and 3.8 min (576 k-points) on 16 vCPUs (Intel Xeon)."]}}